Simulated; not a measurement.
{"formula": "SrYSe2", "space_group": "R-3m", "property": "optical response and colour of a metal", "method": {"name": "r²SCAN+rVV10", "program": "dft", "known_error": "In our tests on 21 metals, its reflectance near 633 nm missed the measured one by 4 percentage points in the median, but by 19 to 28 in copper, TiN and AuAl₂, and in an earlier test by 38 in VN."}, "notes": ["The spectrum is that of independent particles, without local fields or spin–orbit coupling. The free electrons' damping isn't calculated, but taken as 0.1 eV. The transitions between bands are smeared by 0.1 eV, and their lifetimes, which would smooth peaks and dips, are left out.", "A reflectance is a flat surface's at normal incidence, and the colour is that of its mirror reflection in daylight. They and ε are means over polarisations. The film is free-standing and has that mean ε, and the sunlight is AM1.5G. The sphere is far smaller than the wavelength, and a value for a range is a mean over photon energy. The dip is the lowest clear local minimum from 390 to 750 nm, and its place is only rough.", "The lowest plasmon is taken as the first energy at which ε₁ rises through zero with an ε₂ under 2, or under 5 if that zero is sharp. The strongest peak of energy loss can lie far higher."], "structure": {"cell": {"a": 4.175, "c": 21}, "sites": [["Sr", "3a", 0, 0, 0], ["Y", "3b", 0, 0, 0.5], ["Se", "6c", 0, 0, 0.2439]], "relaxed_in": "r²SCAN+rVV10", "starting_structure": "a calculated one from the Alexandria database"}, "values": {"unscreened_plasma_energy_of_free_electrons_eV": 4.31, "least_unscreened_plasma_energy_over_polarisations_eV": 3.67, "polarisation_of_plasmon_and_onset": "across c", "lowest_plasmon_eV": 1.97, "interband_onset_eV": null, "width_of_clear_window_above_plasmon_eV": 1.57, "reflectance_percent": {"450 nm": 9, "550 nm": 5, "633 nm": 20, "650 nm": 28}, "permittivity_at_633_nm": {"ε1": -0.08, "ε2": 1.3}, "dip_in_reflectance": {"wavelength_nm": 550, "reflectance_percent": 5}, "interband_ε2": {"0.5 eV": 0.88, "0.75 eV": 1.1, "1 eV": 8.2, "1.25 eV": 3.1, "1.5 eV": 1.7, "2 eV": 1.1, "3 eV": 0.76, "5 eV": 5.1}, "plasmonic_quality_−ε1/ε2_at_633_nm": 0.06, "colour_CIELAB": {"L*": 33, "a*": 27, "b*": -5, "C*": 28}, "sunlight_absorbed_by_an_opaque_piece_percent": 54, "daylight_through_a_10_nm_film_percent": 89, "width_of_hyperbolic_range_eV": 0.0, "absorption_of_a_small_sphere_in_water_um2_per_um3": {"400 to 700 nm": 11, "700 to 1350 nm": 34}, "mean_interband_ε2_from_800_to_2500_nm": 3.4}, "ground_state": {"method": "r²SCAN+rVV10", "program": "dft", "energy_above_hull_meV_per_atom": 24, "magnetic_order": "none"}, "notes_on_the_results": {"notes": ["The free electrons' plasma energy is 4.31 eV (4.6 across c and 3.7 along c). The plasmon is given for light polarised across c, where the crystal conducts best. With the transitions between bands, the lowest plasmon lies at 1.97 eV, where that polarisation's ε₁ rises through zero and ε₂, with the free electrons' part, is 0.90. By axis, the lowest plasmons are: 1.97 eV across c and none under 8 eV (a zero at 0.78 eV is too damped) along c.", "Up to 8 eV, the mean ε₂ of the transitions between bands has local peaks of 9.1 at 1.0 eV and 8.6 at 6.4 eV. For light polarised across c, the ε₂ of the transitions between bands is already over 1 at 0.3 eV, the lowest energy that is looked at, so no onset is given. But it falls under 1 higher up. Counting only energies below 5 eV, it stays there longest from 1.33 eV, and that stretch ends at 3.54 eV. It stays under 1 from the plasmon up to 3.54 eV, which is a clear window of 1.57 eV.", "At 633 nm, depending on the polarisation, it reflects 19% across c and 22% along c, a contrast of 3 points.", "Between 0.5 and 5 eV, a small sphere of it in water absorbs with its most prominent peak at 1.57 eV, where its cross-section for each volume is 107 μm² per μm³ and ε is −3.5 + 1.2i for the polarisation that absorbs most. The sphere's plasmon needs ε₁ near −3.5 and a small ε₂.", "From 7.19 eV to 7.87 eV, ε₁ is negative for one polarisation and positive for another, and that is the widest of several such stretches. But to count as hyperbolic it has to be larger in size than ε₂ in both, and no such range is 0.05 eV wide. Within that stretch it comes nearest at 7.32 eV, where ε is −0.96 + 7.3i across c and 0.98 + 7.0i along c."]}, "run_times": {"this_property": ["r²SCAN+rVV10 single point with independent-particle optics (4 atoms, 784 k-points, 67 bands, k·p interpolation between the k-points): 83 s on 4 vCPUs (Intel Xeon)."]}}